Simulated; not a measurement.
{"formula": "Cs3CaCr2Br9", "space_group": "P-3m1", "property": "band gap", "method": {"name": "HSE06, without phonons or spin–orbit coupling", "program": "dft", "known_error": "In our tests on 44 magnetic insulators of 3d metals, HSE06 missed the measured gap, mostly an edge of absorption, by 0.7 eV on average, and was usually too wide."}, "notes": ["HSE06 can hold up moments and open a false gap in a compound that is really a metal, as many with one d electron or a mixed valence are.", "The remaining notes are on the crystal's structure and ground state.", "r²SCAN+U+rVV10 can choose the wrong magnetic order, or give one to a crystal that really has none."], "caution": "Some of these results are doubtful; see the notes after them.", "structure": {"cell": {"a": 7.651, "c": 9.385}, "sites": [["Cs", "1a", 0, 0, 0], ["Cs", "2d", "1/3", "2/3", 0.3323], ["Ca", "1b", 0, 0, 0.5], ["Cr", "2d", "1/3", "2/3", 0.8434], ["Br", "3e", 0.5, 0, 0], ["Br", "6i", 0.1726, 0.8274, 0.6769]], "relaxed_in": "r²SCAN+U+rVV10 (U = 1 eV on Cr)", "starting_structure": "a calculated one from the Alexandria database"}, "values": {"band_gap_eV": 1.51, "gap_type": "direct", "valence_top_at": "M", "conduction_bottom_at": "M", "least_direct_gap_eV": 1.51, "sizes_of_the_largest_moments_within_atomic_spheres_μB": {"Cr": 3.62}}, "ground_state": {"method": "r²SCAN+U+rVV10", "program": "dft", "energy_above_hull_meV_per_atom": 29, "band_gap_eV": 0.0, "magnetic_order": "ferromagnetic", "kind_of_order_is_decided_in_this_method": false}, "notes_on_the_results": {"notes": ["Both edges belong to the majority spin.", "HSE06's state is the lower of two that were found with the d or f orbitals filled differently, by 28 meV per atom.", "The structure was relaxed as a metal's, since r²SCAN+U+rVV10 leaves it no gap.", "The remaining notes are on the crystal's structure and ground state.", "The magnetic order is undecided, since the lowest states are too close to rank with confidence.", "The Cr ions lie on a symmetry axis and, by a rough count from the net moment, may have their d level partly filled, and no run started from a Jahn–Teller distortion that alternates from ion to ion. So r²SCAN+U+rVV10 could have missed a gap that needs such a distortion, or an order of the orbitals or charges.", "The crystal comes out as a metal with its U, which suits insulators: a U favours moments, and an order of charges or orbitals that would open a gap can be missed."]}, "run_times": {"this_property": ["HSE06 single point with band energies (15 atoms, 36 k-points, bands at 5 k-points, spin-polarised): 66 s on 16 vCPUs (Intel Xeon).", "HSE06 single point with band energies, 2 runs (15 atoms, 36 k-points, spin-polarised): 51 s (bands at 5 k-points) and 55 s (bands at 9 k-points) on 32 vCPUs (AMD EPYC).", "PBEsol+U single point, 6 runs (15 atoms, 9 k-points, spin-polarised): 4 to 8 s each on 4 vCPUs (AMD EPYC), summing to 42 s.", "PBEsol+U search for the lowest filling of the orbitals (15 atoms, 9 k-points, spin-polarised, light settings): 89 s on 4 vCPUs (AMD EPYC).", "Together these used 83 vCPU-minutes."]}}